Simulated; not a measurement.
{"formula": "Mn4Co3Ni", "space_group": "P4/mmm", "property": "magnetic ground state among collinear orders", "method": {"name": "r²SCAN", "program": "dft", "known_error": "On metals of V to Ni other than oxides and halides in our tests, it told rightly whether a magnet has a net moment or is an antiferromagnet in 82 of 96, made strong magnets' net moments 14% too large on average, and gave moments to 13 of 22 that have no magnetic order. Its competing phases and elements may have used any of our builds. Put on one zero, their energies agreed within 0.13 meV per atom in nine of ten, but about one magnetic run in fifty ended in another state."}, "notes": ["The moments are spins alone, and a site's is that within a sphere whose radius is about 0.4 of its atom's shortest bond.", "A label such as Mn1 counts that element's sites, in the structure's order.", "The polarisation is averaged over about 0.1 eV.", "Moments that are too large can reverse the polarisation's sign, as they do in iron.", "r²SCAN puts the magnetic metals Cr, Fe and Co too low in energy beside many of their compounds, so one that has been made can seem unstable, most of all where that element is among its competing phases.", "In our tests r²SCAN made most magnetic metals' net moments too large, a few by over half. A weak moment can be several times too large, and even a large one may not be real.", "r²SCAN's large moments on Mn made several metals' volumes over 5% too large in our tests."], "caution": "Some of these results are doubtful; see the notes after them.", "structure": {"cell": {"a": 2.859, "c": 11.462}, "sites": [["Mn", "2g", 0, 0, 0.1233], ["Mn", "2g", 0, 0, 0.3701], ["Co", "1c", 0.5, 0.5, 0], ["Co", "2h", 0.5, 0.5, 0.2464], ["Ni", "1d", 0.5, 0.5, 0.5]], "relaxed_in": "r²SCAN", "starting_structure": "a guess, made by putting other elements into another crystal's structure, and relaxing or resizing it with learned potentials"}, "values": {"magnetic_order": "ferromagnetic", "kind_of_order_is_decided_in_this_method": true, "net_moment_μB_per_formula_unit": 17.1, "magnetisation_T": 2.13, "site_moments_μB": {"Mn1": 3.02, "Mn2": 3.4, "Co1": 1.06, "Co2": 1.33, "Ni": 0.96}, "spin_polarisation_at_fermi_level_percent": 87, "list_of_orders": [{"order": "parallel spins", "energy_meV_per_magnetic_atom": 0}, {"order": "spins opposed in none of the Co2–Mn1 pairs at 2.46 Å, none of the Co1–Mn1 pairs at 2.47 Å, none of the Co2–Mn2 pairs at 2.47 Å and all of the Mn2–Mn2 pairs at 2.98 Å", "energy_meV_per_magnetic_atom": 50}, {"order": "spins opposed in none of the Co2–Mn1 pairs at 2.46 Å, half of the Co1–Mn1 pairs at 2.47 Å, none of the Co2–Mn2 pairs at 2.47 Å and all of the Mn2–Mn2 pairs at 2.98 Å (1.5 μB on Co)", "energy_meV_per_magnetic_atom": 84}, {"order": "spins opposed in all of the Co2–Mn1 pairs at 2.46 Å, none of the Co1–Mn1 pairs at 2.47 Å, none of the Co2–Mn2 pairs at 2.47 Å and none of the Mn2–Mn2 pairs at 2.98 Å (1.5 μB on Co)", "energy_meV_per_magnetic_atom": 91}]}, "ground_state": {"method": "r²SCAN", "program": "dft", "energy_above_hull_meV_per_atom": 50}, "notes_on_the_results": {"notes": ["By their coarse meshes of k-points, the list's energies can be several meV off.", "This is the lowest state found from 35 collinear starts. The list's distances and energies, per Mn or Co or Ni atom, are from rougher runs with fewer k-points, on the structure relaxed from parallel spins. With the two compared states relaxed and with the full k-points, the best other state lies 49 meV per Mn or Co or Ni atom higher. The list leaves out further states, from +130 up."]}}